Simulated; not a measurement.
{"formula": "MgCdTe2", "space_group": "P-4m2", "property": "point defect", "of": {"defect": "Te vacancy"}, "method": {"name": "DD-RSH-CAM supercell at one k-point, with the atoms held where r²SCAN+rVV10 left them after a search in PBEsol, and corrected for its size", "program": "VASP 6.6.1, with our DFT code for the band gap and the permittivities, and pydefect 0.10.1 for the correction", "known_error": "Seven anion vacancies' levels were 0.2 eV from measured ones on average."}, "notes": ["Charges from +2 to −2 were calculated, in a supercell of 48 atoms whose images lie 12.1 Å apart. There, at one mean-value k-point, away from Γ, VASP relaxed 13 defect structures with PBEsol, and then, with r²SCAN+rVV10, the best at each charge that the defect held. A relaxation stops, often at its first step in the second functional, once it is predicted to gain under 4 meV more in the first or 8 meV in the second, and that gain is counted. One that runs out of steps may have up to 50 meV left. The size correction (after Kumagai and Oba) uses a static permittivity of 8.6 to 8.7 by axis.", "Only the nearest neighbours are listed, so longer bonds may be left out.", "The remaining notes are on the crystal's structure and ground state.", "The gap in r²SCAN+rVV10 is typically 20 to 30% too narrow, by our tests.", "With spin–orbit coupling a gap in r²SCAN+rVV10 is usually too narrow, so it needn't be nearer the real one than the gap without."], "values": {"host_band_gap_eV": 2.91, "stable_charges": [2, 0, -2], "further_charges_may_be_stable": true, "transition_levels": [{"charges": "+2/0", "above_valence_band_eV": 1.49, "below_conduction_band_eV": 1.41}, {"charges": "0/-2", "above_valence_band_eV": 2.58, "below_conduction_band_eV": 0.32}]}, "structure": {"cell": {"a": 4.589, "c": 6.454}, "sites": [["Mg", "1a", 0, 0, 0], ["Cd", "1c", 0.5, 0.5, 0.5], ["Te", "2g", 0, 0.5, 0.2445]], "relaxed_in": "r²SCAN+rVV10", "starting_structure": "a calculated one from the Materials Project"}, "ground_state": {"method": "r²SCAN+rVV10", "program": "our DFT code", "energy_above_hull_meV_per_atom": 3, "magnetic_order": "none"}, "notes_on_the_results": {"notes": ["VASP then ran DD-RSH-CAM on five of the defect's structures and on the perfect cell, with the atoms held. Those are the states that were stable in r²SCAN or might become so, and the hybrid hasn't tested any other charge. The valence-band top is the perfect cell's highest level, moved by r²SCAN's step from its k-point to the true top, and the gap of 2.9 eV is DD-RSH-CAM's by our DFT code. These values leave out spin–orbit coupling, which narrows the ground state's gap by 0.25 eV. DD-RSH-CAM's share of exact exchange falls from 100% at short range to 16% at long range, which is the inverse of the crystal's electronic permittivity, and is half way between at 0.4 Å.", "As the Fermi level rises through the gap, the defect's charge goes from +2 to 0, then −2. (+2/0) lies 1.49 eV above the valence-band top and 1.41 eV below the conduction-band bottom. It takes more than one electron at once (negative U), and there the charge +1 lies 0.45 eV higher. (0/−2) lies 2.58 eV above the valence-band top and 0.32 eV below the conduction-band bottom. It takes more than one electron at once, but there the charge −1 lies 0.08 eV higher, so near that a negative U isn't shown.", "Counting from the valence-band top, the study from r²SCAN+rVV10's energies, in HSE06's gap of 2.4 eV, has (+2/0) at 1.05 eV; (0/−2) at 2.16 eV. That puts (+2/0) 1.32 eV and (0/−2) 0.21 eV below HSE06's conduction-band bottom.", "At a charge of +2, its 2 nearest Mg (at first 2.78 Å away) move about 0.7 Å outwards, and its 2 nearest Cd (at first 2.83 Å away) move about 0.75 Å outwards. At a charge of 0, its 2 nearest Mg (at first 2.78 Å away) move about 0.3 Å outwards, and its 2 nearest Cd (at first 2.83 Å away) move about 0.85 Å inwards. At a charge of −2, one Cd atom nearby moves 1.3 Å towards the site, and then has 1 Mg at 2.83 Å and 2 Te at 3.07 Å, while one other Cd atom moves 1.2 Å towards the site."]}, "run_times": {"this_property": ["Our DFT code, r²SCAN DFPT permittivity and Born charges with their ground state (4 atoms, 108 k-points, further k-points of its own for the field's response): 43 s on 4 vCPUs (Intel Xeon 6975P-C).", "Our DFT code, RPA@r²SCAN dielectric matrix at one q-point with its ground state (4 atoms, 4 k-points, 1,220 empty bands, 150 eV screening cutoff): 11 s on 16 vCPUs (Intel Xeon).", "Our DFT code, DD-RSH-CAM single point (4 atoms, 64 k-points): 13 s on 16 vCPUs (Intel Xeon 6975P-C).", "Our DFT code, DD-RSH-CAM's screened stand-in single point with band energies (4 atoms, 64 k-points, bands at 1 k-point): 21 s on 16 vCPUs (AMD EPYC).", "Our DFT code, r²SCAN single point, 2 runs (4 atoms): 6 s (64 k-points) and 6 s (256 k-points) on 4 vCPUs (AMD EPYC).", "Our DFT code, r²SCAN single point with band energies, 3 runs (4 atoms): from 4 s (245 k-points, bands at 4 k-points) to 9 s (64 k-points, bands at 66 k-points) on 4 vCPUs, summing to 19 s.", "Our DFT code, HSE06 single point with band energies (4 atoms, 64 k-points, bands at 1 k-point): 11 s on 16 vCPUs (AMD EPYC).", "Our DFT code, r²SCAN DFPT Γ-point phonons, permittivity and Born charges with their ground state (4 atoms, 108 k-points, further k-points of its own for the field's response): 1.9 min on 4 vCPUs (Intel Xeon Platinum 8259CL).", "pydefect, finite-size charge corrections, 18 runs: 2 to 3 s each on 4 vCPUs (AMD EPYC), summing to 40 s.", "Its runs, timed or not, include those on the perfect crystal, and the semilocal search for the defect's structures."]}}